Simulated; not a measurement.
{"material": "amorphous SiO₂/largely crystalline HfO₂ with an oxide layer of 75% Nb and 25% Sc", "family": "dipole layers between amorphous silica and largely crystalline hafnia", "design": {"dopant": "Sc", "codopant": "Nb", "share": 75}, "added_cations_1e14_per_cm2": {"Nb": 5.44, "Sc": 1.81}, "method": "Learned potentials made this structure. NEP89 quenched the two films, and PET-MAD relaxed them, and then, with every mass set to 25 u, melted the middle of the stack at 5000 K, held it at 3200 K for 4.5 ps, cooled it to 1400 K in 9 ps and then to 100 K, and relaxed it. r²SCAN at 500 eV (PAW, Γ point, dipole correction) then relaxed it for up to 12 steps, towards 0.12 eV/Å. Atoms tagged 0 stayed where the potentials put them, and those tagged 2 moved as one body. The undoped stacks' and crystalline oxides' values were calculated beforehand in the DFT code, with the same PAW files. A threshold shift is the vacuum step of a blank, which is the same stack with a layer of HfO₂, less this stack's.", "check_against_measurements": "This method missed its check: for six elements, differences between mean shifts were 0.32 V off, where 0.25 was allowed and predicting no change gives 0.44. That supports a large change's direction, and not its size. The other quantities are unchecked. No measured shift was compared for Nb. Measured with Sc alone, in other stacks: −0.05 V for a whole film of its oxide, with fixed charge taken out (Adachi et al., ECS Transactions 11(4), 157, 2007).", "limits": "There is no silicon channel, gate metal or fixed charge, and the layer was put at the interface by hand. The potentials have no explicit long-range electrostatics. PET-MAD's energies favour large dipoles more than r²SCAN's do, so it probably exaggerates differences between layers. The slab's free faces can set its gap. The melt's height is fixed by an assumed volume for each oxide, which the added thickness mostly repeats.", "note": "This is one small glass. Its step scatters from glass to glass by 0.6 to 1.2 V, depending on the layer, so only the mean of many is a prediction. A state's shares are as the DFT code divides it among the atoms, and another division would give other shares.", "zero_of_the_shifts": "The blank only adds HfO₂ to HfO₂, which should shift nothing, yet its vacuum step lies 0.26 ± 0.05 V from that of the stack with no layer, for an unknown cause. So the zero of these shifts is unsure by about that much, and those from the blank were mostly more negative than the measured ones. This layer's mean shift is negative from the blank and positive from the stack with no layer, so the calculation doesn't show which way it moves a threshold.", "threshold_shift_of_all_cells_V": {"mean": -0.205, "standard_error": 0.066, "cells": 126, "mean_from_the_stack_with_no_layer": 0.056}, "r2SCAN": {"vacuum_step_hafnia_less_silica_eV": -0.701, "slab_gap_eV": 3.005, "highest_filled_state_shares": {"O": 0.95, "Si": 0.0, "Hf": 0.05, "Sc": 0.0, "Nb": 0.0}, "lowest_empty_state_shares": {"O": 0.31, "Si": 0.0, "Hf": 0.05, "Sc": 0.02, "Nb": 0.61}, "threshold_shift_V": -0.979, "largest_force_left_eV_per_angstrom": 0.29, "dopants": {"Nb": {"effective_coordination_number": 4.44, "oxygen_bond_angstrom": 1.901, "share_of_its_oxygens_on_Si": 0.12, "share_of_its_oxygens_on_Hf": 0.81}, "Sc": {"effective_coordination_number": 5.08, "oxygen_bond_angstrom": 2.072, "share_of_its_oxygens_on_Si": 0.36, "share_of_its_oxygens_on_Hf": 0.55}}, "Si_O_Si_bridges": 42, "oxygens_on_one_Si": 12, "O_O_bonds": 0}, "structure_from_the_learned_potentials": {"cell_angstrom": [10.5, 10.5, 30.0], "elements": "O O Si O O Si O Si Si O O O Si O O O O O O O O O O Si O O O O O Si Si O Si Si O O O O Si O O O O Si Si O Si Si Si O O Si Si O Si O O O Si O O O Si O Si O O Si O O O Si O O Hf O O O Hf O Hf O O O O O O Hf O O Hf O O O O O Hf O Hf O Hf O Hf O Hf Hf O Hf Hf Hf O Hf O O Hf O O Hf O Hf O Hf O O O O O O O O Hf Hf O Hf O O O O Hf O Hf O O O O O O O O O O O O O Sc O O Sc Nb Nb Nb O O O O Nb Nb O Nb O", "tags": "10111001000001111011110001100110010111100010001010000010110100100001101012122121121112211211112112221122221222212121212211221221111211122221121211111111111111111111111111", "positions_angstrom": [[10.328, 9.59, 15.924], [4.267, 9.809, 8.996], [3.268, 0.145, 12.316], [1.626, 3.209, 18.426], [2.647, 9.761, 13.497], [1.011, 0.326, 6.949], [6.202, 9.382, 7.076], [9.852, 10.229, 12.457], [4.406, 6.244, 7.418], [1.91, 1.123, 5.847], [3.037, 5.492, 7.808], [6.726, 3.792, 5.388], [10.164, 8.204, 6.836], [0.766, 6.041, 10.401], [1.566, 7.59, 14.85], [4.89, 10.122, 12.313], [2.582, 5.993, 17.929], [7.624, 4.59, 7.806], [2.317, 8.062, 9.723], [9.488, 6.976, 16.637], [2.881, 3.829, 16.04], [2.627, 10.379, 10.861], [8.337, 10.475, 8.066], [10.288, 6.881, 9.378], [7.386, 8.302, 9.115], [8.831, 3.671, 11.673], [9.042, 9.825, 11.062], [5.408, 3.419, 7.67], [9.9, 5.67, 8.372], [2.932, 7.175, 10.978], [5.353, 8.478, 12.096], [10.489, 1.35, 7.654], [3.357, 1.663, 6.374], [1.317, 2.237, 12.732], [8.288, 2.269, 6.734], [0.631, 2.847, 14.078], [1.791, 3.773, 9.475], [3.108, 5.549, 10.911], [8.143, 8.53, 10.569], [9.252, 4.658, 5.884], [2.946, 2.609, 7.655], [0.332, 9.541, 6.223], [4.429, 7.803, 10.994], [2.288, 4.052, 7.983], [7.985, 3.82, 6.416], [8.599, 2.178, 9.37], [7.832, 2.817, 10.692], [4.647, 9.438, 7.455], [2.714, 9.632, 9.429], [0.233, 6.815, 6.201], [1.908, 10.267, 8.173], [6.268, 4.406, 8.659], [8.918, 1.454, 7.973], [4.84, 5.424, 6.052], [1.702, 4.749, 10.716], [10.433, 8.205, 8.45], [2.098, 7.447, 12.317], [6.639, 3.811, 10.102], [7.622, 9.087, 7.73], [9.177, 7.286, 10.527], [4.16, 0.255, 6.602], [5.475, 5.844, 8.626], [3.987, 3.798, 20.122], [4.175, 7.852, 7.208], [10.364, 5.351, 6.839], [8.543, 8.26, 6.677], [1.026, 4.237, 6.982], [0.858, 7.486, 13.36], [0.09, 4.734, 16.482], [4.233, 2.712, 5.458], [8.814, 0.234, 13.603], [5.255, 3.833, 6.073], [8.014, 1.077, 16.291], [6.621, 0.826, 24.552], [4.251, 0.855, 19.105], [6.624, 4.325, 24.562], [1.369, 0.824, 24.552], [3.299, 2.292, 20.313], [2.665, 9.566, 24.183], [7.66, 4.175, 20.27], [6.571, 6.023, 20.264], [9.391, 2.574, 22.793], [5.123, 0.528, 20.865], [2.376, 0.399, 16.046], [0.152, 6.621, 18.779], [9.062, 7.826, 24.604], [6.669, 6.072, 22.6], [5.874, 7.71, 15.23], [5.216, 4.44, 20.955], [6.666, 9.576, 22.595], [1.296, 6.149, 20.423], [8.001, 8.962, 17.324], [7.407, 0.875, 19.684], [2.184, 8.525, 17.16], [6.67, 2.582, 22.598], [2.868, 1.7, 12.67], [8.382, 5.19, 16.486], [1.417, 6.07, 22.6], [2.668, 2.57, 24.186], [6.621, 7.827, 24.553], [6.476, 9.536, 20.432], [5.554, 7.773, 20.98], [7.917, 9.572, 24.178], [4.137, 9.568, 22.793], [0.003, 0.824, 23.078], [7.918, 2.572, 24.182], [5.007, 9.392, 18.859], [7.918, 6.072, 24.185], [2.666, 6.067, 24.188], [0.003, 7.822, 23.079], [3.811, 7.82, 24.61], [0.918, 10.401, 17.423], [3.816, 4.318, 24.612], [9.859, 2.442, 19.434], [5.252, 7.82, 23.082], [0.198, 7.815, 21.041], [4.14, 6.07, 22.799], [4.208, 4.911, 17.13], [1.369, 7.819, 24.555], [0.006, 4.323, 23.083], [4.516, 6.865, 16.475], [1.215, 9.467, 20.473], [9.062, 0.82, 24.603], [9.389, 9.574, 22.787], [2.574, 7.867, 20.02], [3.81, 0.814, 24.606], [1.42, 2.58, 22.599], [2.37, 0.08, 18.996], [5.287, 1.379, 17.396], [0.572, 0.825, 20.971], [3.827, 7.707, 18.442], [5.257, 4.322, 23.086], [5.118, 6.203, 18.871], [1.167, 2.744, 20.426], [7.868, 6.073, 18.433], [4.142, 2.572, 22.799], [1.416, 9.571, 22.596], [9.065, 4.321, 24.606], [5.251, 0.82, 23.08], [4.55, 9.309, 15.678], [9.762, 4.259, 13.324], [1.373, 4.322, 24.56], [7.878, 8.018, 19.986], [9.39, 6.073, 22.796], [10.393, 9.329, 18.849], [5.151, 7.615, 13.42], [6.061, 1.699, 14.534], [1.215, 3.721, 11.905], [4.522, 3.584, 18.612], [5.777, 4.062, 16.135], [10.475, 6.123, 13.34], [6.916, 8.587, 11.671], [8.543, 4.091, 14.788], [7.138, 1.668, 11.579], [6.832, 0.578, 13.116], [0.008, 8.834, 12.993], [0.397, 0.985, 12.18], [1.013, 6.684, 16.806], [6.395, 2.293, 16.248], [1.194, 3.236, 16.672], [8.485, 9.916, 15.764], [0.212, 4.444, 20.954], [0.214, 1.652, 16.831], [7.206, 6.366, 15.496], [7.043, 9.305, 14.67], [2.798, 9.268, 15.351], [8.082, 2.633, 19.356], [7.791, 3.308, 17.554], [9.021, 7.656, 18.468], [2.679, 4.669, 20.439]]}, "structure_after_r2SCAN": {"cell_angstrom": [10.5, 10.5, 30.0], "elements": "O O Si O O Si O Si Si O O O Si O O O O O O O O O O Si O O O O O Si Si O Si Si O O O O Si O O O O Si Si O Si Si Si O O Si Si O Si O O O Si O O O Si O Si O O Si O O O Si O O Hf O O O Hf O Hf O O O O O O Hf O O Hf O O O O O Hf O Hf O Hf O Hf O Hf Hf O Hf Hf Hf O Hf O O Hf O O Hf O Hf O Hf O O O O O O O O Hf Hf O Hf O O O O Hf O Hf O O O O O O O O O O O O O Sc O O Sc Nb Nb Nb O O O O Nb Nb O Nb O", "tags": "10111001000001111011110001100110010111100010001010000010110100100001101012122121121112211211112112221122221222212121212211221221111211122221121211111111111111111111111111", "positions_angstrom": [[10.053, 9.803, 15.733], [4.267, 9.809, 8.996], [3.214, 0.186, 12.319], [1.323, 3.579, 18.164], [2.669, 9.732, 13.468], [1.011, 0.326, 6.949], [6.202, 9.382, 7.076], [9.778, 10.352, 12.39], [4.406, 6.244, 7.418], [1.91, 1.123, 5.847], [3.037, 5.492, 7.808], [6.726, 3.792, 5.388], [10.164, 8.204, 6.836], [0.766, 6.048, 10.377], [1.471, 7.722, 14.812], [4.858, 10.224, 12.24], [2.402, 6.4, 17.942], [7.624, 4.59, 7.806], [2.349, 8.084, 9.735], [9.241, 7.311, 16.416], [2.545, 4.436, 15.809], [2.586, 10.437, 10.847], [8.337, 10.475, 8.066], [10.288, 6.881, 9.378], [7.386, 8.302, 9.115], [8.817, 3.711, 11.623], [8.977, 9.87, 11.024], [5.408, 3.419, 7.67], [9.9, 5.67, 8.372], [2.926, 7.223, 11.026], [5.344, 8.554, 12.203], [10.489, 1.35, 7.654], [3.357, 1.663, 6.374], [1.25, 2.326, 12.708], [8.288, 2.269, 6.734], [0.53, 2.993, 14.03], [1.834, 3.786, 9.486], [3.112, 5.598, 10.932], [8.109, 8.534, 10.58], [9.252, 4.658, 5.884], [2.946, 2.609, 7.655], [0.332, 9.541, 6.223], [4.41, 7.833, 11.132], [2.288, 4.052, 7.983], [7.985, 3.82, 6.416], [8.599, 2.178, 9.37], [7.826, 2.859, 10.644], [4.647, 9.438, 7.455], [2.716, 9.655, 9.439], [0.233, 6.815, 6.201], [1.908, 10.267, 8.173], [6.268, 4.406, 8.659], [8.918, 1.454, 7.973], [4.84, 5.424, 6.052], [1.725, 4.79, 10.704], [10.433, 8.205, 8.45], [1.994, 7.487, 12.288], [6.637, 3.867, 10.106], [7.622, 9.087, 7.73], [9.177, 7.308, 10.524], [4.16, 0.255, 6.602], [5.475, 5.844, 8.626], [3.579, 4.21, 19.834], [4.175, 7.852, 7.208], [10.364, 5.351, 6.839], [8.543, 8.26, 6.677], [1.026, 4.237, 6.982], [0.774, 7.623, 13.334], [-0.158, 5.06, 16.283], [4.233, 2.712, 5.458], [8.742, 0.485, 13.487], [5.255, 3.833, 6.073], [7.77, 1.407, 16.131], [6.169, 1.266, 24.238], [3.849, 1.282, 18.836], [6.172, 4.766, 24.248], [0.918, 1.264, 24.239], [2.917, 2.696, 20.034], [2.213, 10.007, 23.87], [7.248, 4.488, 20.04], [6.315, 6.378, 19.992], [8.939, 3.014, 22.479], [4.77, 0.992, 20.558], [2.272, 0.475, 15.798], [-0.113, 7.003, 18.522], [8.61, 8.266, 24.291], [6.217, 6.513, 22.287], [5.902, 8.205, 15.451], [4.806, 4.897, 20.64], [6.214, 10.016, 22.281], [0.952, 6.554, 20.176], [7.508, 9.11, 16.837], [7.153, 1.184, 19.47], [1.982, 8.821, 17.1], [6.218, 3.023, 22.285], [2.781, 1.736, 12.693], [8.198, 5.456, 16.367], [0.966, 6.51, 22.287], [2.216, 3.01, 23.873], [6.17, 8.267, 24.24], [6.123, 9.98, 20.127], [5.032, 8.151, 20.546], [7.465, 10.013, 23.865], [3.686, 10.009, 22.479], [-0.448, 1.264, 22.765], [7.466, 3.012, 23.869], [4.663, 9.854, 18.582], [7.466, 6.513, 23.872], [2.214, 6.508, 23.874], [-0.449, 8.263, 22.766], [3.359, 8.26, 24.297], [0.777, 10.658, 17.095], [3.364, 4.758, 24.299], [9.482, 2.911, 19.086], [4.8, 8.26, 22.769], [-0.278, 8.232, 20.718], [3.688, 6.511, 22.486], [3.991, 5.417, 16.847], [0.918, 8.26, 24.242], [-0.445, 4.764, 22.769], [4.11, 7.504, 16.265], [0.766, 9.888, 20.197], [8.61, 1.261, 24.29], [8.937, 10.014, 22.474], [2.192, 8.311, 19.961], [3.358, 1.255, 24.292], [0.968, 3.02, 22.286], [1.988, 0.474, 18.792], [4.998, 1.795, 17.21], [0.105, 1.251, 20.662], [3.636, 8.06, 18.597], [4.805, 4.763, 22.773], [5.035, 6.555, 18.476], [0.772, 3.166, 20.142], [7.764, 6.37, 18.322], [3.691, 3.013, 22.486], [0.964, 10.011, 22.283], [8.614, 4.761, 24.293], [4.8, 1.261, 22.767], [4.628, 9.883, 15.592], [9.666, 4.414, 13.262], [0.921, 4.763, 24.247], [7.452, 8.453, 19.609], [8.938, 6.513, 22.483], [10.016, 9.682, 18.503], [5.118, 7.887, 13.618], [5.837, 1.948, 14.277], [1.203, 3.793, 11.886], [4.093, 4.04, 18.312], [5.313, 4.289, 15.807], [10.349, 6.28, 13.298], [6.882, 8.561, 11.666], [8.351, 4.356, 14.64], [7.082, 1.694, 11.424], [6.649, 0.732, 12.983], [-0.054, 8.985, 12.961], [0.325, 1.102, 12.116], [0.853, 6.985, 16.693], [6.08, 2.616, 15.974], [0.965, 3.579, 16.398], [8.302, 10.3, 15.488], [-0.207, 4.871, 20.641], [0.106, 1.913, 16.513], [6.782, 6.494, 15.608], [6.974, 9.559, 14.324], [2.944, 9.299, 15.356], [7.709, 2.98, 19.099], [7.388, 3.684, 17.31], [8.752, 8.048, 18.174], [2.267, 5.019, 20.274]]}, "run_times": ["melt and quench of 2 cells with the learned potential PET-MAD, 64 runs (170 atoms): 2,147 to 6,907 s each on 4 vCPUs (AMD EPYC, Intel Xeon).", "r²SCAN relaxation, 126 runs (170 atoms): 148 to 974 s each on 16 vCPUs (AMD EPYC, Intel Xeon).", "HSE06 single point, 4 runs (170 atoms): 543 to 800 s each on 16 vCPUs (AMD EPYC, Intel Xeon)."]}